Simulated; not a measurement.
{"formula": "Sr2CuFeO6", "space_group": "P4/mmm", "property": "orbital make-up of the electronic states", "method": {"name": "r²SCAN+U (U = 3 eV on Cu and 2.5 eV on Fe), with Löwdin's projections of the states", "program": "our DFT code", "known_error": "In our tests on eleven compounds of Cr to Ni, VASP's U, which acts on other orbitals than our DFT code's, gave the d states 1 to 9 points more of the valence edge, in one made the lowest empty state another band's, and moved the d states' centre up by up to 0.4 eV and the anion's p down by up to 0.6 in the five where those were compared, while another choice of orbitals often changes a share by 10 to 60% of itself."}, "notes": ["Our DFT code projects the states on free atoms' orbitals, made orthogonal by Löwdin's method, and our own script averages over energy, so counts and shares are approximate.", "A shell's centre is the mean energy of the middle 80% of its filled states, over all its element's atoms, and its marks are the means around their 10% and 90% points. Its count includes its share of the bonds, so a formally empty shell has one too.", "What a shell has below the lowest energy that is counted, as in the 2s bands of N, O and F, is left out, so its count can be short.", "Energies are from the Fermi level, and states are counted down to −12 eV. A shell may have gaps between its marks, so its centre is a mean and needn't be a level. Weight in a distant band can pull a mark far out, and the centre too.", "The U lowers the filled states of the shell that it acts on and raises the empty ones, so these figures depend on its size.", "Densities of states are of both spins, and are converged to about 5%, except beside narrow peaks and in dips. Those at the Fermi level are averaged over about 0.1 eV, so beside a steep edge they take in its tail.", "The rest of the states lies in shells that aren't named, such as most elements' outer s, or in no orbital, as between the atoms. Most metals' empty p shells aren't projected on, so their neighbours' counts and shares take in part of that weight.", "The empty d shell of Sr is projected on for the shares, and not for the counts.", "The d shell of Sr is wide enough to take in part of the neighbours' states, so its weight at the Fermi level can be too high.", "The remaining notes are on the crystal's structure and ground state.", "r²SCAN+U can choose the wrong magnetic order, or give one to a crystal that really has none."], "caution": "The crystal's structure or ground state is in some doubt; see the notes after the results.", "structure": {"cell": {"a": 3.841, "c": 7.693}, "sites": [["Sr", "2g", 0, 0, 0.2427], ["Cu", "1c", 0.5, 0.5, 0], ["Fe", "1d", 0.5, 0.5, 0.5], ["O", "2e", 0, 0.5, 0.5], ["O", "2f", 0, 0.5, 0], ["O", "2h", 0.5, 0.5, 0.2563]], "relaxed_in": "r²SCAN+U (U = 3 eV on Cu and 2.5 eV on Fe)", "starting_structure": "a calculated one, made by putting other elements into a structure from the Materials Project or the Crystallography Open Database and relaxing it with the learned potential PET-OMat"}, "values": {"filled_shells": {"Cu 3d": {"electrons_per_atom": 8.9, "centre_eV": -4.43, "lower_mark_eV": -5.8, "upper_mark_eV": -1.4}, "Fe 3d": {"electrons_per_atom": 5.6, "centre_eV": -5.66, "lower_mark_eV": -7.0, "upper_mark_eV": -2.0}, "O 2p": {"electrons_per_atom": 5.0, "centre_eV": -2.24, "lower_mark_eV": -5.4, "upper_mark_eV": -0.5}}, "states_at_the_fermi_level_per_eV_per_atom": 0.39, "mean_states_per_eV_per_atom_in_ranges_from_the_fermi_level": {"−1.5 to 0 eV": 0.99, "−0.3 to 0 eV": 0.51, "0 to 0.3 eV": 0.24, "0 to 1.5 eV": 0.18}, "shares_at_the_fermi_level_percent": {"O 2p": 89, "Cu 3d": 6, "Fe 3d": 2, "Sr 4d": 1, "the rest": 2}, "states_at_the_fermi_level_per_eV_per_atom_of_its_element": {"Sr 4d": 0.023, "Cu 3d": 0.22, "Fe 3d": 0.089, "O 2p": 0.58}}, "ground_state": {"method": "r²SCAN+U", "program": "our DFT code", "energy_above_hull_meV_per_atom": 84, "magnetic_order": "ferrimagnetic"}, "notes_on_the_results": {"notes": ["Within 1.5 eV of the Fermi level the density of states, per eV and atom and averaged over about 0.1 eV, is highest (1.32) at −1.40 eV. It stays above half of that from −2.33 to −0.28 eV, which reaches beyond those 1.5 eV. Within 1.5 eV of the Fermi level it is lowest (0.089) at +0.90 eV.", "The remaining notes are on the crystal's structure and ground state.", "The electrons with a U may settle in several states, and this is the lowest that a search found in this cell.", "The crystal comes out as a metal with its U, which suits insulators: a U favours moments, and an order of charges or orbitals that would open a gap can be missed."]}, "run_times": {"this_property": ["Our DFT code, r²SCAN+U single point with density of states, 2 runs (40 atoms, 147 k-points, 720-point k-mesh for the density of states, spin-polarised): 3.4 to 3.5 min each on 16 vCPUs (AMD EPYC).", "Of these, the runs added for the analysis of the shells (methods run: r²SCAN+U) used 54 vCPU-minutes.", "Of these, the runs added for the analysis of the Fermi level (methods run: r²SCAN+U) used 56 vCPU-minutes.", "A calculation may also rest on runs that weren't added for it."]}}